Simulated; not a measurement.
{"material": "amorphous SiO₂/largely crystalline HfO₂ with an oxide layer of 75% Ti and 25% Mo", "family": "dipole layers between amorphous silica and largely crystalline hafnia", "design": {"dopant": "Ti", "codopant": "Mo", "share": 25}, "added_cations_1e14_per_cm2": {"Mo": 1.81, "Ti": 5.44}, "method": "Learned potentials made this structure. NEP89 quenched the two films, and PET-MAD relaxed them, and then, with every mass set to 25 u, melted the middle of the stack at 5000 K, held it at 3200 K for 4.5 ps, cooled it to 1400 K in 9 ps and then to 100 K, and relaxed it. r²SCAN at 500 eV (PAW, Γ point, dipole correction) then relaxed it for up to 12 steps, towards 0.12 eV/Å. Atoms tagged 0 stayed where the potentials put them, and those tagged 2 moved as one body. The undoped stacks' and crystalline oxides' values were calculated beforehand in the DFT code, with the same PAW files. A threshold shift is the vacuum step of a blank, which is the same stack with a layer of HfO₂, less this stack's.", "check_against_measurements": "This method missed its check: for six elements, differences between mean shifts were 0.32 V off, where 0.25 was allowed and predicting no change gives 0.44. That supports a large change's direction, and not its size. The other quantities are unchecked. No measured shift was compared for Mo. Measured with Ti alone, in other stacks: about +0.25 V for 1 nm of its oxide (Maeng et al., Applied Physics Letters 96, 082905, 2010).", "limits": "There is no silicon channel, gate metal or fixed charge, and the layer was put at the interface by hand. The potentials have no explicit long-range electrostatics. PET-MAD's energies favour large dipoles more than r²SCAN's do, so it probably exaggerates differences between layers. The slab's free faces can set its gap. The melt's height is fixed by an assumed volume for each oxide, which the added thickness mostly repeats.", "note": "This is one small glass. Its step scatters from glass to glass by 0.6 to 1.2 V, depending on the layer, so only the mean of many is a prediction. A state's shares are as the DFT code divides it among the atoms, and another division would give other shares.", "zero_of_the_shifts": "The blank only adds HfO₂ to HfO₂, which should shift nothing, yet its vacuum step lies 0.26 ± 0.05 V from that of the stack with no layer, for an unknown cause. So the zero of these shifts is unsure by about that much, and those from the blank were mostly more negative than the measured ones. This layer's mean shift is negative from the blank and positive from the stack with no layer, so the calculation doesn't show which way it moves a threshold.", "threshold_shift_of_all_cells_V": {"mean": -0.128, "standard_error": 0.061, "cells": 125, "mean_from_the_stack_with_no_layer": 0.131}, "r2SCAN": {"vacuum_step_hafnia_less_silica_eV": -1.447, "slab_gap_eV": 2.313, "highest_filled_state_shares": {"O": 0.95, "Si": 0.0, "Hf": 0.05, "Mo": 0.0, "Ti": 0.0}, "lowest_empty_state_shares": {"O": 0.35, "Si": 0.01, "Hf": 0.0, "Mo": 0.6, "Ti": 0.04}, "threshold_shift_V": 0.431, "largest_force_left_eV_per_angstrom": 0.346, "dopants": {"Mo": {"effective_coordination_number": 4.53, "oxygen_bond_angstrom": 1.829, "share_of_its_oxygens_on_Si": 0.25, "share_of_its_oxygens_on_Hf": 0.12}, "Ti": {"effective_coordination_number": 4.51, "oxygen_bond_angstrom": 1.878, "share_of_its_oxygens_on_Si": 0.42, "share_of_its_oxygens_on_Hf": 0.38}}, "Si_O_Si_bridges": 42, "oxygens_on_one_Si": 12, "O_O_bonds": 0}, "structure_from_the_learned_potentials": {"cell_angstrom": [10.5, 10.5, 30.0], "elements": "O Si O O O Si Si Si Si O O Si O O O O Si O O O O O O Si O Si O O O O O Si O O O O Si O O Si O O Si O Si Si O O O Si Si Si Si O Si Si O Si O O O Si Si O O O O O O O O O O Hf O O O Hf Hf Hf O O O Hf O O O O Hf Hf Hf Hf O Hf Hf O O O O O Hf Hf O O O Hf Hf Hf O O O O O O O Hf O O O O O O O Hf O O Hf Hf Hf O O Hf O O O O Hf O O O O O O Hf O Mo O O O O O O Ti O O Ti Ti O Ti O O O Ti O Ti O O O Mo O", "tags": "10011101111111000001100011010111011110101011100001010001110100000111000122221112212121111111212211222121222122221112111221121212211122112211221211111111111111111111111111", "positions_angstrom": [[3.166, 7.768, 11.35], [4.524, 10.298, 6.145], [1.972, 4.996, 6.691], [3.231, 10.189, 10.283], [4.599, 5.629, 10.739], [3.913, 2.685, 12.189], [3.104, 3.962, 7.261], [0.319, 6.503, 13.675], [6.58, 8.0, 10.484], [0.953, 8.654, 10.347], [9.463, 5.75, 13.268], [0.415, 9.421, 13.15], [4.205, 4.024, 13.065], [8.102, 4.536, 11.402], [4.598, 0.019, 7.783], [3.506, 0.895, 5.482], [0.924, 6.164, 7.156], [7.426, 4.479, 6.538], [9.435, 8.549, 8.855], [1.652, 5.617, 13.603], [7.832, 8.81, 11.103], [1.912, 10.171, 7.086], [0.801, 6.593, 8.725], [9.848, 1.529, 6.489], [0.346, 7.841, 12.792], [8.353, 4.639, 13.0], [3.828, 8.836, 5.921], [7.297, 0.617, 12.332], [4.62, 3.964, 6.594], [5.55, 2.924, 17.002], [4.187, 6.555, 13.414], [10.459, 7.583, 9.662], [3.237, 8.404, 8.439], [2.43, 2.259, 12.728], [6.722, 7.742, 14.745], [10.099, 4.557, 16.015], [2.306, 9.106, 11.121], [7.57, 10.186, 7.738], [8.735, 3.393, 13.956], [2.565, 8.672, 6.965], [9.686, 10.184, 12.45], [9.697, 3.078, 6.896], [6.134, 0.87, 13.422], [5.78, 7.62, 11.82], [4.387, 6.83, 11.843], [2.15, 1.126, 6.364], [9.974, 0.565, 7.802], [9.91, 5.659, 6.772], [6.497, 2.114, 7.125], [4.629, 4.377, 9.711], [7.138, 0.727, 6.554], [8.387, 10.268, 11.504], [8.919, 4.444, 7.244], [8.658, 4.427, 8.862], [4.135, 9.626, 9.068], [8.356, 5.507, 10.089], [5.554, 8.928, 9.601], [9.501, 3.169, 15.402], [6.092, 4.233, 8.74], [1.83, 9.874, 12.472], [2.488, 2.455, 7.26], [8.942, 10.105, 8.62], [6.124, 3.7, 7.197], [1.508, 7.546, 6.482], [8.492, 1.073, 5.71], [7.163, 6.619, 9.793], [8.756, 0.382, 10.048], [9.605, 6.485, 10.501], [3.309, 4.565, 8.726], [6.03, 0.002, 5.609], [0.724, 1.404, 5.632], [4.293, 3.054, 10.633], [3.582, 2.71, 22.7], [5.332, 3.827, 22.982], [0.086, 5.237, 22.5], [5.326, 5.198, 24.451], [8.818, 6.666, 20.789], [7.074, 0.222, 20.336], [7.096, 5.474, 20.41], [7.085, 1.244, 24.091], [7.083, 10.487, 22.509], [8.8, 1.355, 20.498], [1.831, 10.448, 24.463], [5.394, 2.961, 19.056], [7.08, 7.961, 22.692], [5.312, 9.351, 20.843], [1.887, 9.488, 17.13], [0.077, 9.021, 19.049], [2.032, 8.123, 18.899], [3.582, 0.196, 20.412], [10.47, 5.391, 20.382], [1.767, 2.78, 19.287], [3.571, 5.238, 22.5], [8.876, 2.743, 19.034], [8.836, 3.826, 22.985], [8.829, 5.2, 24.452], [3.234, 1.44, 18.479], [3.688, 6.887, 18.816], [8.838, 10.448, 24.461], [5.333, 10.449, 24.465], [5.33, 9.079, 22.992], [3.545, 5.483, 20.345], [3.58, 10.486, 22.508], [1.867, 1.354, 20.696], [0.085, 2.711, 22.702], [3.576, 6.489, 24.085], [1.833, 3.828, 22.988], [0.083, 0.112, 20.344], [0.084, 10.488, 22.504], [0.079, 7.962, 22.695], [5.336, 2.391, 24.511], [1.825, 7.641, 24.515], [8.859, 4.028, 20.805], [1.642, 6.567, 20.22], [5.275, 1.384, 20.355], [3.584, 1.241, 24.091], [5.327, 4.114, 20.813], [5.314, 6.595, 20.682], [7.096, 9.314, 18.936], [1.835, 2.39, 24.518], [5.331, 7.638, 24.513], [4.796, 5.456, 15.641], [1.122, 7.094, 17.304], [7.078, 6.491, 24.081], [7.142, 4.015, 18.977], [7.075, 5.237, 22.496], [5.4, 8.004, 19.182], [8.831, 9.079, 22.988], [0.085, 1.24, 24.092], [0.142, 1.459, 18.791], [9.239, 8.086, 17.012], [8.724, 8.022, 19.186], [7.087, 2.712, 22.698], [8.826, 7.641, 24.512], [7.035, 6.817, 18.87], [1.796, 4.098, 20.875], [1.829, 9.079, 22.988], [3.578, 7.962, 22.701], [2.83, 0.951, 15.566], [3.533, 3.958, 18.972], [1.829, 5.199, 24.462], [8.834, 2.391, 24.518], [8.803, 9.381, 20.842], [0.079, 6.493, 24.085], [3.768, 9.446, 18.778], [6.386, 6.013, 15.093], [0.081, 7.087, 15.172], [6.605, 1.738, 14.701], [7.614, 5.662, 16.243], [0.391, 9.651, 14.752], [9.637, 6.158, 18.605], [7.114, 1.504, 18.554], [3.339, 5.075, 14.216], [2.593, 3.693, 15.261], [6.875, 5.128, 13.579], [0.368, 8.657, 16.307], [6.746, 1.765, 16.551], [5.606, 9.945, 14.103], [1.972, 2.205, 14.553], [5.191, 0.222, 16.658], [0.212, 2.17, 15.034], [0.135, 3.927, 18.898], [3.312, 0.22, 17.115], [1.958, 9.313, 20.742], [9.961, 6.176, 16.841], [4.91, 1.498, 12.62], [7.642, 10.101, 16.195], [8.531, 2.6, 16.623], [6.17, 9.335, 15.789], [5.475, 8.162, 16.948]]}, "structure_after_r2SCAN": {"cell_angstrom": [10.5, 10.5, 30.0], "elements": "O Si O O O Si Si Si Si O O Si O O O O Si O O O O O O Si O Si O O O O O Si O O O O Si O O Si O O Si O Si Si O O O Si Si Si Si O Si Si O Si O O O Si Si O O O O O O O O O O Hf O O O Hf Hf Hf O O O Hf O O O O Hf Hf Hf Hf O Hf Hf O O O O O Hf Hf O O O Hf Hf Hf O O O O O O O Hf O O O O O O O Hf O O Hf Hf Hf O O Hf O O O O Hf O O O O O O Hf O Mo O O O O O O Ti O O Ti Ti O Ti O O O Ti O Ti O O O Mo O", "tags": "10011101111111000001100011010111011110101011100001010001110100000111000122221112212121111111212211222121222122221112111221121212211122112211221211111111111111111111111111", "positions_angstrom": [[3.18, 7.695, 11.484], [4.524, 10.298, 6.145], [1.972, 4.996, 6.691], [3.235, 10.116, 10.326], [4.589, 5.562, 10.771], [3.852, 2.566, 12.046], [3.104, 3.962, 7.261], [0.297, 6.309, 13.557], [6.559, 7.975, 10.435], [0.98, 8.589, 10.352], [9.678, 5.31, 13.016], [0.336, 9.233, 13.113], [4.191, 3.84, 13.004], [7.916, 4.551, 11.325], [4.598, 0.019, 7.783], [3.506, 0.895, 5.482], [0.924, 6.164, 7.156], [7.426, 4.479, 6.538], [9.435, 8.549, 8.855], [1.75, 5.64, 13.662], [7.821, 8.774, 11.034], [1.912, 10.171, 7.086], [0.801, 6.593, 8.725], [9.848, 1.529, 6.489], [0.28, 7.667, 12.693], [8.291, 4.522, 12.9], [3.828, 8.836, 5.921], [7.267, 0.608, 12.171], [4.62, 3.964, 6.594], [5.312, 2.447, 16.758], [4.372, 6.38, 13.475], [10.441, 7.564, 9.66], [3.237, 8.404, 8.439], [2.343, 2.162, 12.515], [6.996, 7.604, 14.39], [9.894, 4.25, 15.766], [2.319, 9.02, 11.162], [7.57, 10.186, 7.738], [8.531, 3.148, 13.732], [2.565, 8.672, 6.965], [9.645, 10.069, 12.426], [9.697, 3.078, 6.896], [6.029, 0.719, 13.183], [5.799, 7.566, 11.783], [4.432, 6.748, 11.895], [2.15, 1.126, 6.364], [9.974, 0.565, 7.802], [9.91, 5.659, 6.772], [6.497, 2.114, 7.125], [4.633, 4.358, 9.691], [7.138, 0.727, 6.554], [8.386, 10.218, 11.445], [8.919, 4.444, 7.244], [8.658, 4.427, 8.862], [4.135, 9.626, 9.068], [8.293, 5.511, 10.046], [5.543, 8.926, 9.586], [9.331, 2.858, 15.138], [6.092, 4.233, 8.74], [1.777, 9.741, 12.522], [2.488, 2.455, 7.26], [8.942, 10.105, 8.62], [6.124, 3.7, 7.197], [1.508, 7.546, 6.482], [8.492, 1.073, 5.71], [7.118, 6.62, 9.693], [8.794, 0.384, 10.036], [9.548, 6.472, 10.468], [3.309, 4.565, 8.726], [6.03, 0.002, 5.609], [0.724, 1.404, 5.632], [4.283, 2.992, 10.53], [3.428, 2.306, 22.375], [5.178, 3.423, 22.656], [-0.069, 4.833, 22.174], [5.172, 4.794, 24.125], [8.669, 6.247, 20.489], [6.919, -0.186, 20.021], [6.945, 5.058, 20.095], [6.931, 0.84, 23.766], [6.929, 10.083, 22.184], [8.657, 0.949, 20.184], [1.677, 10.043, 24.138], [5.221, 2.537, 18.779], [6.926, 7.557, 22.366], [5.163, 8.93, 20.52], [1.767, 9.211, 16.923], [-0.082, 8.683, 18.649], [1.92, 7.736, 18.584], [3.449, -0.222, 20.089], [10.334, 4.995, 20.062], [1.624, 2.375, 18.972], [3.416, 4.834, 22.174], [8.732, 2.353, 18.73], [8.682, 3.421, 22.659], [8.675, 4.796, 24.126], [3.146, 1.029, 18.216], [3.545, 6.47, 18.444], [8.684, 10.044, 24.136], [5.179, 10.044, 24.139], [5.176, 8.674, 22.666], [3.387, 5.086, 20.014], [3.425, 10.082, 22.182], [1.72, 0.952, 20.378], [-0.069, 2.306, 22.377], [3.422, 6.085, 23.76], [1.679, 3.424, 22.662], [-0.063, -0.268, 20.012], [-0.07, 10.084, 22.178], [-0.076, 7.558, 22.37], [5.182, 1.986, 24.185], [1.671, 7.237, 24.189], [8.707, 3.629, 20.476], [1.512, 6.175, 19.894], [5.13, 0.972, 20.088], [3.43, 0.837, 23.766], [5.166, 3.723, 20.501], [5.146, 6.205, 20.341], [6.922, 8.912, 18.608], [1.681, 1.986, 24.193], [5.176, 7.234, 24.188], [4.784, 5.086, 15.589], [0.939, 6.84, 16.978], [6.923, 6.087, 23.755], [6.974, 3.602, 18.664], [6.921, 4.832, 22.17], [5.259, 7.577, 18.839], [8.676, 8.674, 22.662], [-0.07, 0.835, 23.766], [-0.001, 1.06, 18.469], [8.936, 7.764, 16.809], [8.566, 7.631, 18.911], [6.932, 2.308, 22.372], [8.672, 7.236, 24.186], [6.902, 6.411, 18.581], [1.647, 3.698, 20.549], [1.674, 8.674, 22.663], [3.424, 7.557, 22.375], [2.75, 0.7, 15.309], [3.377, 3.561, 18.66], [1.675, 4.794, 24.136], [8.68, 1.987, 24.192], [8.664, 8.985, 20.518], [-0.076, 6.088, 23.759], [3.681, 9.02, 18.452], [6.262, 5.982, 15.146], [-0.284, 6.853, 14.968], [6.396, 1.554, 14.497], [7.541, 5.501, 16.198], [0.235, 9.408, 14.712], [9.575, 5.821, 18.32], [6.958, 1.093, 18.275], [3.356, 4.873, 14.21], [2.486, 3.446, 15.075], [6.957, 5.146, 13.649], [0.121, 8.402, 16.251], [6.608, 1.385, 16.31], [5.619, 9.709, 13.754], [1.872, 1.977, 14.319], [5.106, -0.347, 16.368], [0.09, 1.92, 14.753], [-0.015, 3.522, 18.592], [3.227, -0.159, 16.803], [1.802, 8.913, 20.394], [9.642, 5.875, 16.524], [4.772, 1.291, 12.399], [7.627, 9.954, 15.821], [8.388, 2.251, 16.361], [6.272, 9.01, 15.339], [5.568, 7.526, 16.338]]}, "run_times": ["melt and quench of 2 cells with the learned potential PET-MAD, 64 runs (170 atoms): 2,052 to 5,872 s each on 4 vCPUs (AMD EPYC, Intel Xeon).", "r²SCAN relaxation, 127 runs (170 atoms): 117 to 719 s each on 16 vCPUs (AMD EPYC, Intel Xeon).", "HSE06 single point, 4 runs (170 atoms): 478 to 1,026 s each on 16 vCPUs (AMD EPYC, Intel Xeon)."]}